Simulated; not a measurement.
{"formula": "ScPdPtGa", "space_group": "F-43m", "property": "vacancy", "of": {"defect": "Sc vacancy", "charge": 0}, "method": {"name": "r²SCAN supercell, relaxed in a fixed cell", "program": "dft", "known_error": "In 25 pure metals the vacancy's energy was 0.3 eV from the measured one on average and up to 1.1 eV off; no alloy or metallic compound was checked, and of magnetic compounds only two oxides, whose O vacancies were 0.3 and 0.9 eV too high."}, "notes": ["It is in a supercell of 64 atoms that repeats every 11.0 Å.", "In the compound the chemical potential of Sc is at most its element's, and wherever it is lower, the vacancy costs less by as much.", "The values leave out spin–orbit coupling."], "caution": "Some of these results are doubtful; see the notes after them.", "structure": {"cell": {"a": 6.345}, "sites": [["Sc", "4a", 0, 0, 0], ["Pd", "4c", 0.25, 0.25, 0.25], ["Pt", "4d", 0.75, 0.75, 0.75], ["Ga", "4b", 0.5, 0.5, 0.5]], "relaxed_in": "r²SCAN", "starting_structure": "a calculated one from the Alexandria database"}, "values": {"formation_energy_with_its_atom_put_in_its_element_eV": 0.71, "the_same_with_no_atom_moved_eV": 3.55, "element_as": "hcp Sc (space group P6_3/mmc, ferromagnetic in r²SCAN, unlike the real metal; the moments lower that metal by about 40 meV per Sc atom)", "change_of_net_moment_muB": 0.0}, "ground_state": {"method": "r²SCAN", "program": "dft", "energy_above_hull_meV_per_atom": 36, "magnetic_order": "none"}, "notes_on_the_results": {"notes": ["The energy with no atom moved is rough, since it adds the gain by relaxing as found on the relaxation's coarser k-points.", "Relaxing moves the nearest atoms: 4 Pd by 0.91 Å inwards; 4 Pt by 0.08 Å outwards; 6 Ga by 0.07 Å outwards. The distances that shorten by 0.4 Å or more, to under 3.6 Å, are 6 Pd–Pd from 4.49 to 3.00 Å.", "The final run's finer k-points raised the vacancy's energy by 0.18 eV, which is included. One Ga lies 7.1 Å away, about as far as the supercell reaches, yet its bond to one Sc, which is 4.5 Å from the defect, goes from 3.17 to 3.33 Å. So the distortion may be that of the defect and its copies together, and a lone one's may differ. A learned potential (PET-OMat) gave DFT its first guess, and found no other low minimum by pushing the atoms around this vacancy. From the undistorted crystal, DFT reached the same energy."]}, "run_times": {"this_property": ["The learned potential PET-OMat, relaxations of a supercell with a vacancy (63 atoms, 1 defect position): 40 s on 16 vCPUs (Intel Xeon).", "r²SCAN relaxation in a fixed cell, 3 runs (3×3×3 k-mesh): from 39 s (63 atoms, 9 steps) to 50 s (63 atoms, 4 steps) on 16 vCPUs, summing to 2.3 min.", "r²SCAN single point, 6 runs (63 atoms): from 24 s to 63 s (both of those: 3×3×3 k-mesh, spin-polarised) on 16 vCPUs, summing to 3.8 min.", "r²SCAN single point, 2 runs (4 atoms): 4 s (432 k-points) and 14 s (3,456 k-points) on 4 vCPUs.", "Together these used 1.8 vCPU-hours.", "Its runs, timed or not, include those on the perfect crystal, but not any shared ones behind its element's energy."]}}